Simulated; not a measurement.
{"formula": "C16H14CuIN2S3", "space_group": "P-1", "property": "point defect", "of": {"defect": "Si on N's site", "site": ["N", "2i", 0.1749, 0.2622, 0.142]}, "method": {"name": "r²SCAN+rVV10 supercell at one k-point, searched from several starting structures in PBEsol, corrected for its size, and set against HSE06's band edges", "program": "VASP 6.6.1, with our DFT code for the band edges and the permittivity, and pydefect 0.10.1 for the correction", "known_error": "Twenty-four acceptors' levels were 0.26 eV from measured ones on average, and mostly too deep; formation energies were 0.5 eV off for Schottky and Frenkel pairs, nearly all in halides, and a like calculation of neutral oxygen vacancies was 0.8 eV off."}, "notes": ["Only the nearest neighbours are listed, so longer bonds may be left out.", "The remaining notes are on the crystal's structure and ground state.", "r²SCAN binds monovalent Cu in halides too weakly against divalent Cu and the metal, by 0.3 to 0.5 eV for each Cu atom in our tests against measurement. So it makes the real CuCl, CuBr and CuI unstable, and halides with less Cu too stable.", "r²SCAN+rVV10 puts Cu's and Ag's filled d levels too high, so such a compound's gap is typically 0.6 to 1.1 eV too narrow, and can close."], "caution": "Some of these results are doubtful; see the notes after them.", "values": {"stable_charges": null, "transition_levels": null, "formation_energy_with_fermi_level_at_valence_band_top_eV": null, "formation_energy_with_fermi_level_in_mid_gap_eV": null}, "structure": {"cell": {"a": 8.14, "b": 10.329, "c": 11.171, "alpha": 74.34, "beta": 73.54, "gamma": 80.7}, "sites": [["N", "2i", 0.1749, 0.2622, 0.142], ["N", "2i", 0.2238, 0.5531, 0.7588], ["H", "2i", -0.0113, 0.1347, 0.1721], ["H", "2i", 0.0637, 0.3458, 0.6554], ["H", "2i", 0.1681, 0.1654, 0.8462], ["H", "2i", 0.1716, 0.6912, 0.5993], ["H", "2i", 0.178, 0.9241, 0.2019], ["H", "2i", 0.2038, 0.1995, 0.389], ["H", "2i", 0.2233, 0.9912, 0.8933], ["H", "2i", 0.2817, 0.344, 0.6453], ["H", "2i", 0.3033, 0.847, 0.7118], ["H", "2i", 0.3045, 0.4079, 0.9031], ["H", "2i", 0.3835, 0.3682, 0.1121], ["H", "2i", 0.3866, 0.5945, 0.2076], ["H", "2i", 0.4069, 0.8285, 0.8727], ["H", "2i", 0.4726, 0.7042, 0.4749], ["Cu", "2i", 0.005, 0.421, 0.1198], ["C", "2i", 0.123, 0.138, 0.1658], ["C", "2i", 0.1928, 0.3227, 0.5972], ["C", "2i", 0.222, 0.1787, 0.5861], ["C", "2i", 0.2227, 0.1373, 0.4794], ["C", "2i", 0.23, 0.0203, 0.1815], ["C", "2i", 0.2522, 0.0676, 0.6889], ["C", "2i", 0.2575, 0.0816, 0.8172], ["C", "2i", 0.2772, 0.9466, 0.6545], ["C", "2i", 0.2736, 0.6304, 0.6397], ["C", "2i", 0.3424, 0.268, 0.1318], ["C", "2i", 0.348, 0.4727, 0.8084], ["C", "2i", 0.405, 0.0272, 0.1689], ["C", "2i", 0.4277, 0.4421, 0.3755], ["C", "2i", 0.4439, 0.6371, 0.5697], ["C", "2i", 0.46, 0.1555, 0.1432], ["C", "2i", 0.4799, 0.5285, 0.2539], ["S", "2i", 0.2073, 0.4465, 0.4464], ["S", "2i", 0.2621, 0.9664, 0.5014], ["S", "2i", 0.4653, 0.1249, 0.8197], ["I", "2i", 0.1339, 0.6532, 0.0545]], "relaxed_in": "r²SCAN+rVV10", "starting_structure": "a measured one from the Crystallography Open Database"}, "ground_state": {"method": "r²SCAN+rVV10", "program": "our DFT code", "energy_above_hull_meV_per_atom": 220, "magnetic_order": "none"}, "notes_on_the_results": {"notes": ["Charges from +1 to −1 were calculated, in a supercell of 148 atoms whose images lie 11.8 Å apart. There, at one mean-value k-point, away from Γ, VASP relaxed nine defect structures with PBEsol, and then, with r²SCAN+rVV10, the best at each charge that the defect held. A relaxation stops, often at its first step in the second functional, once it is predicted to gain under 4 meV more in the first or 8 meV in the second, and that gain is counted. One that runs out of steps may have up to 50 meV left. The size correction (after Kumagai and Oba) uses a static permittivity of 3.7 to 4.3 by axis. Of two sites it is on the one that is lowest at a charge of −1, by 0.15 eV in PBEsol. Its other charges were started only there, and on another site its levels may differ.", "The band edges are HSE06's, by our DFT code, 3.0 eV apart. Aligned by the mean electrostatic potential, HSE06's valence-band top lies 0.76 eV below r²SCAN+rVV10's, and its conduction-band bottom 0.33 eV above r²SCAN+rVV10's, whose gap is 1.89 eV with the supercell's settings. These values leave out spin–orbit coupling, which narrows the ground state's gap by 0.02 eV. Unless it is said below, a deep level stays put while those edges move, so its depth changes by that edge's shift.", "The defect's levels aren't settled, since at a charge of +1 and 0 a run didn't finish or didn't settle.", "The study goes on without counting those runs of the defect, so none of the numbers below is settled. As the Fermi level rises through the gap, the defect's charge goes from +1 to 0, then −1. (+1/0) lies 0.33 eV above the valence-band top and 2.66 eV below the conduction-band bottom. (0/−1) lies 1.38 eV above the valence-band top and 1.61 eV below the conduction-band bottom. A missing state could only deepen the acceptor level.", "At a charge of −1, it has 2 C at 1.80 Å, where N had 2 C at 1.35 Å, and 2 H atoms have moved 0.9 to 1.1 Å off their sites. At a charge of 0, with one unpaired electron and 47% of the atoms' spin on one Cu, one C and one I, it has 2 C at 1.81 Å and 1 Cu at 2.19 Å, where N had 2 C at 1.35 Å and 1 Cu at 1.98 Å, and 2 H atoms have moved 0.8 to 1.0 Å off their sites. At a charge of +1, it has 2 C at 1.81 Å, where N had 2 C at 1.35 Å, and lies 0.4 Å off the site, and 2 H atoms have moved 0.7 to 0.8 Å off their sites.", "Formation energy, not settled: 4.25 eV with the Fermi level in mid-gap (4.03 eV at the valence-band top and 2.76 eV at the conduction-band bottom), with chemical potentials, counted from the elements at 0 K, of −2.72 eV for Si and −0.74 eV for N, in equilibrium with elemental C, solid CH₄ from the Materials Project, solid NH₄I from the Materials Project, solid (NH₄)₂S from OQMD and solid (NH₄)₂Si(NH₃)S₃·2NH₃ from the Materials Project. By these energies the crystal can't form from H₂, I₂ and N₂ at 1000 K and 1 bar (−0.71 eV for H, −1.06 eV for I and −1.03 eV for N), so, of the growths that its competing phases allow, the one that needs the least of those gases is taken, whether or not it is the best. These energies put the crystal 220 meV per atom above its competing phases of other formulas, so it is taken as level with them, which narrows the chemical potentials' range or fixes them.", "At a charge of 0 the defect can capture an electron from the conduction-band bottom, which frees 1.61 eV. Its luminescence isn't settled, since its levels aren't, so these numbers are only for information. The atoms then move, by 4.5 amu^½ Å in mass-weighted distance, and give 0.27 eV to phonons, so the emission peaks at 1.34 eV. Of that relaxation, 0.05 eV is the correction for the cell's size, mostly for the ions' polarisation beyond it. The motion and its forces are only those within the cell. By the forces that set off that motion, the phonons' mean energy is 49 meV, and so the Huang–Rhys factor is 5.4. That makes the band 0.27 eV wide at half its height in the cold, and 0.31 eV at 300 K. The two states' parabolas cross 1.7 eV up, which is the classical barrier to capture without light. Any error in HSE06's gap passes into these energies.", "At a charge of +1 and 0 at least one starting structure didn't settle, or rearranged the whole cell, and is left out. (+1/0) lies inside r²SCAN+rVV10's own valence band, and is in the gap only if it really stays put while that edge moves to HSE06's.", "The remaining notes are on the crystal's structure and ground state.", "Its volume ends 6% smaller than in the measured structure from which it began. The calculation leaves out thermal and zero-point expansion."]}, "run_times": {"this_property": ["Our DFT code, r²SCAN single point, 2 runs (74 atoms): 11 s (12 k-points) and 27 s (60 k-points) on 16 vCPUs (AMD EPYC).", "Our DFT code, r²SCAN single point with band energies, 3 runs (74 atoms): from 22 s (24 k-points, bands at 4 k-points) to 52 s (12 k-points, bands at 69 k-points) on 16 vCPUs, summing to 1.7 min.", "Our DFT code, HSE06 single point with band energies (74 atoms, 8 k-points, bands at 2 k-points): 7.5 min on 32 vCPUs (Intel Xeon).", "Our DFT code, r²SCAN DFPT Γ-point phonons, permittivity and Born charges with their ground state (74 atoms, 18 k-points, further k-points of its own for the field's response): 10 min on 16 vCPUs (Intel Xeon).", "pydefect, finite-size charge corrections, 8 runs: 2 to 4 s each on 4 vCPUs, summing to 24 s.", "Its runs, timed or not, include those on the perfect crystal, and any on an element, but not those behind its hull of competing phases."]}}